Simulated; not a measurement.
{"series": "Guests making the same hops into vacancies of amorphous Ni₆₀Nb₄₀: hop 4, between sites of Ni", "what_changes": "the guest", "about": "These values are gathered from the members' own records, and the series may have further members that aren't given here. A pair of members is compared in the methods that have both. The methods disagree on it if two put it in opposite orders, each by more than any stated margin, and it's otherwise too close to tell if one is within that margin. Signs are counted likewise. A percentage is null where the mean size is within the margin. Agreement between methods doesn't show that they're right.", "quantities": [{"quantity": "the energy of putting the guest on that site, against both elements, in eV", "methods_and_checks": ["Plane-wave PAW DFT, on paths that a learned potential proposed, in cells of 100 to 120 atoms that learned potentials quenched. The other methods are single points on them, and PBEsol's and RPBE's are scaled to their own volumes. This missed its check. In 14 cases in glasses of metals alone, changes between guests in the main method's mean activation over the host's own atom were set against those in measured activation energies of diffusion (Hahn et al., 1987; Dörner and Mehrer, 1991; Sharma et al., 1994; Faupel et al., 2003). They were off by a mean of 0.28 eV, or 99% of their measured size, and 3 of the 6 over 0.3 eV had the right sign. No barrier, binding, substitution energy or vacancy's energy was checked by itself. Sites differ, and one guest's barriers in one host scatter by a median 60% of their mean."], "members": [{"member": "Li", "r²SCAN": 1.13, "PBEsol": 1.2, "RPBE": 1.09}, {"member": "Be", "r²SCAN": 0.02, "PBEsol": 0.11, "RPBE": 0.06}, {"member": "B", "r²SCAN": -0.32, "PBEsol": -0.28, "RPBE": -0.23}, {"member": "Na", "r²SCAN": 3.33, "PBEsol": 3.45, "RPBE": 3.34}, {"member": "Mg", "r²SCAN": 1.45, "PBEsol": 1.49, "RPBE": 1.38}, {"member": "Al", "r²SCAN": -0.13, "PBEsol": 0.03, "RPBE": -0.07}, {"member": "Si", "r²SCAN": -0.9, "PBEsol": -0.93, "RPBE": -0.79}, {"member": "P", "r²SCAN": -1.5, "PBEsol": -1.54, "RPBE": -1.27}, {"member": "K", "r²SCAN": 5.92, "PBEsol": 5.84, "RPBE": 5.98}, {"member": "Ti", "r²SCAN": 0.54, "PBEsol": 0.55, "RPBE": 0.58}, {"member": "V", "r²SCAN": 0.79, "PBEsol": 0.94, "RPBE": 0.88}, {"member": "Cr"}, {"member": "Mn"}, {"member": "Fe"}, {"member": "Co"}, {"member": "Cu", "r²SCAN": 0.55, "PBEsol": 0.61, "RPBE": 0.59}, {"member": "Zn", "r²SCAN": 0.42, "PBEsol": 0.52, "RPBE": 0.53}, {"member": "Ga", "r²SCAN": -0.13, "PBEsol": -0.05, "RPBE": 0.02}, {"member": "Ge", "r²SCAN": -0.3, "PBEsol": -0.33, "RPBE": -0.18}, {"member": "Y", "r²SCAN": 2.15, "PBEsol": 2.06, "RPBE": 2.04}, {"member": "Zr", "r²SCAN": 1.07, "PBEsol": 1.05, "RPBE": 1.05}, {"member": "Nb", "r²SCAN": 1.04, "PBEsol": 1.06, "RPBE": 1.04}, {"member": "Mo", "r²SCAN": 1.07, "PBEsol": 1.07, "RPBE": 1.06}, {"member": "Ru", "r²SCAN": 0.15, "PBEsol": 0.31, "RPBE": 0.25}, {"member": "Rh", "r²SCAN": -0.25, "PBEsol": -0.12, "RPBE": -0.18}, {"member": "Ag", "r²SCAN": 1.72, "PBEsol": 1.62, "RPBE": 1.67}, {"member": "In", "r²SCAN": 1.19, "PBEsol": 1.24, "RPBE": 1.36}, {"member": "Sn", "r²SCAN": 0.78, "PBEsol": 0.81, "RPBE": 0.88}, {"member": "Sb", "r²SCAN": 0.7, "PBEsol": 0.66, "RPBE": 0.78}, {"member": "La", "r²SCAN": 2.89, "PBEsol": 2.7, "RPBE": 2.74}, {"member": "Hf", "r²SCAN": 0.93, "PBEsol": 0.94, "RPBE": 0.95}, {"member": "Ta", "r²SCAN": 1.0, "PBEsol": 1.01, "RPBE": 0.99}, {"member": "W", "r²SCAN": 1.34, "PBEsol": 1.3, "RPBE": 1.3}, {"member": "Re", "r²SCAN": 0.76, "PBEsol": 0.9, "RPBE": 0.79}, {"member": "Ir", "r²SCAN": -0.45, "PBEsol": -0.24, "RPBE": -0.34}, {"member": "Pt", "r²SCAN": -0.54, "PBEsol": -0.39, "RPBE": -0.45}, {"member": "Au", "r²SCAN": 0.77, "PBEsol": 0.76, "RPBE": 0.77}, {"member": "Bi", "r²SCAN": 2.08, "PBEsol": 1.97, "RPBE": 2.09}]}, {"quantity": "the guest's binding to the vacancy, positive where they attract, in eV", "methods_and_checks": ["Plane-wave PAW DFT, on paths that a learned potential proposed, in cells of 100 to 120 atoms that learned potentials quenched. The other methods are single points on them, and PBEsol's and RPBE's are scaled to their own volumes. This missed its check. In 14 cases in glasses of metals alone, changes between guests in the main method's mean activation over the host's own atom were set against those in measured activation energies of diffusion (Hahn et al., 1987; Dörner and Mehrer, 1991; Sharma et al., 1994; Faupel et al., 2003). They were off by a mean of 0.28 eV, or 99% of their measured size, and 3 of the 6 over 0.3 eV had the right sign. No barrier, binding, substitution energy or vacancy's energy was checked by itself. Sites differ, and one guest's barriers in one host scatter by a median 60% of their mean."], "members": [{"member": "Li", "note": "The guest's places with and without the vacancy are 2.3 Å apart, so the difference between two sites would count as binding."}, {"member": "Be", "r²SCAN": -0.12, "PBEsol": -0.12, "RPBE": -0.12}, {"member": "B", "note": "Its record lists a doubt.", "r²SCAN": 0.44, "PBEsol": 0.42, "RPBE": 0.43}, {"member": "Na", "note": "The guest's places with and without the vacancy are 2.5 Å apart, so the difference between two sites would count as binding."}, {"member": "Mg", "note": "The guest's places with and without the vacancy are 2.5 Å apart, so the difference between two sites would count as binding."}, {"member": "Al", "r²SCAN": 0.01, "PBEsol": 0.05, "RPBE": 0.05}, {"member": "Si", "r²SCAN": 0.02, "PBEsol": 0.03, "RPBE": 0.03}, {"member": "P", "r²SCAN": 0.14, "PBEsol": 0.11, "RPBE": 0.12}, {"member": "K", "note": "The guest's places with and without the vacancy are 2.6 Å apart, so the difference between two sites would count as binding."}, {"member": "Ti", "note": "The guest's places with and without the vacancy are 2.5 Å apart, so the difference between two sites would count as binding."}, {"member": "V", "note": "The pair falls from its start with hardly any barrier, so that is no resting place."}, {"member": "Cr"}, {"member": "Mn"}, {"member": "Fe"}, {"member": "Co"}, {"member": "Cu", "r²SCAN": 0.06, "PBEsol": 0.06, "RPBE": 0.08}, {"member": "Zn", "r²SCAN": 0.12, "PBEsol": 0.13, "RPBE": 0.15}, {"member": "Ga", "r²SCAN": 0.15, "PBEsol": 0.17, "RPBE": 0.18}, {"member": "Ge", "r²SCAN": 0.19, "PBEsol": 0.21, "RPBE": 0.21}, {"member": "Y", "note": "The guest's places with and without the vacancy are 2.5 Å apart, so the difference between two sites would count as binding."}, {"member": "Zr", "note": "The guest's places with and without the vacancy are 2.4 Å apart, so the difference between two sites would count as binding."}, {"member": "Nb", "note": "The guest's places with and without the vacancy are 2.3 Å apart, so the difference between two sites would count as binding."}, {"member": "Mo", "r²SCAN": -0.1, "PBEsol": -0.1, "RPBE": -0.01}, {"member": "Ru", "r²SCAN": -0.06, "PBEsol": -0.03, "RPBE": -0.01}, {"member": "Rh", "r²SCAN": 0.03, "PBEsol": 0.03, "RPBE": 0.04}, {"member": "Ag", "note": "The pair falls from its start with hardly any barrier, so that is no resting place."}, {"member": "In", "r²SCAN": 0.2, "PBEsol": 0.22, "RPBE": 0.22}, {"member": "Sn", "r²SCAN": 0.29, "PBEsol": 0.29, "RPBE": 0.28}, {"member": "Sb", "r²SCAN": 0.38, "PBEsol": 0.38, "RPBE": 0.37}, {"member": "La", "note": "The guest's places with and without the vacancy are 2.5 Å apart, so the difference between two sites would count as binding."}, {"member": "Hf", "note": "The guest's places with and without the vacancy are 2.5 Å apart, so the difference between two sites would count as binding."}, {"member": "Ta", "note": "The guest's places with and without the vacancy are 2.4 Å apart, so the difference between two sites would count as binding."}, {"member": "W", "r²SCAN": -0.18, "PBEsol": -0.17, "RPBE": -0.07}, {"member": "Re", "r²SCAN": -0.04, "PBEsol": -0.01, "RPBE": -0.03}, {"member": "Ir", "r²SCAN": 0.03, "PBEsol": 0.03, "RPBE": 0.04}, {"member": "Pt", "r²SCAN": 0.12, "PBEsol": 0.1, "RPBE": 0.11}, {"member": "Au", "r²SCAN": 0.23, "PBEsol": 0.21, "RPBE": 0.24}, {"member": "Bi", "r²SCAN": 0.49, "PBEsol": 0.49, "RPBE": 0.47}]}, {"quantity": "the hop's barrier, in eV", "methods_and_checks": ["Plane-wave PAW DFT, on paths that a learned potential proposed, in cells of 100 to 120 atoms that learned potentials quenched. The other methods are single points on them, and PBEsol's and RPBE's are scaled to their own volumes. This missed its check. In 14 cases in glasses of metals alone, changes between guests in the main method's mean activation over the host's own atom were set against those in measured activation energies of diffusion (Hahn et al., 1987; Dörner and Mehrer, 1991; Sharma et al., 1994; Faupel et al., 2003). They were off by a mean of 0.28 eV, or 99% of their measured size, and 3 of the 6 over 0.3 eV had the right sign. No barrier, binding, substitution energy or vacancy's energy was checked by itself. Sites differ, and one guest's barriers in one host scatter by a median 60% of their mean."], "members": [{"member": "Li", "note": "From both sites the guest relaxed to within 1 Å of one place, so it makes no hop between them."}, {"member": "Be", "r²SCAN": 0.14, "PBEsol": 0.1, "RPBE": 0.09}, {"member": "B", "note": "Its record lists a doubt.", "r²SCAN": 0.72, "PBEsol": 0.72, "RPBE": 0.72}, {"member": "Na", "note": "From both sites the guest relaxed to within 1 Å of one place, so it makes no hop between them."}, {"member": "Mg", "note": "From both sites the guest relaxed to within 1 Å of one place, so it makes no hop between them."}, {"member": "Al", "r²SCAN": 0.1, "PBEsol": 0.04, "RPBE": 0.03}, {"member": "Si", "r²SCAN": 0.26, "PBEsol": 0.2, "RPBE": 0.18}, {"member": "P", "r²SCAN": 0.17, "PBEsol": 0.16, "RPBE": 0.14}, {"member": "K", "note": "From both sites the guest relaxed to within 1 Å of one place, so it makes no hop between them."}, {"member": "Ti", "note": "From both sites the guest relaxed to within 1 Å of one place, so it makes no hop between them."}, {"member": "V", "note": "The guest hardly rests at its start, as its path rises by under 0.05 eV, on the band or in the single points."}, {"member": "Cr"}, {"member": "Mn"}, {"member": "Fe"}, {"member": "Co"}, {"member": "Ni", "r²SCAN": 0.3, "PBEsol": 0.25, "RPBE": 0.17}, {"member": "Cu", "r²SCAN": 0.18, "PBEsol": 0.15, "RPBE": 0.08}, {"member": "Zn", "r²SCAN": 0.12, "PBEsol": 0.09, "RPBE": 0.04}, {"member": "Ga", "r²SCAN": 0.16, "PBEsol": 0.11, "RPBE": 0.07}, {"member": "Ge", "r²SCAN": 0.26, "PBEsol": 0.21, "RPBE": 0.19}, {"member": "Y", "note": "From both sites the guest relaxed to within 1 Å of one place, so it makes no hop between them."}, {"member": "Zr", "note": "From both sites the guest relaxed to within 1 Å of one place, so it makes no hop between them."}, {"member": "Nb", "note": "From both sites the guest relaxed to within 1 Å of one place, so it makes no hop between them."}, {"member": "Mo", "r²SCAN": 0.1, "PBEsol": 0.04, "RPBE": 0.07}, {"member": "Ru", "r²SCAN": 0.37, "PBEsol": 0.31, "RPBE": 0.21}, {"member": "Rh", "r²SCAN": 0.29, "PBEsol": 0.26, "RPBE": 0.15}, {"member": "Ag", "note": "The guest hardly rests at its start, as its path rises by under 0.05 eV, on the band or in the single points."}, {"member": "In", "r²SCAN": 0.11, "PBEsol": 0.11, "RPBE": 0.01}, {"member": "Sn", "r²SCAN": 0.19, "PBEsol": 0.17, "RPBE": 0.07}, {"member": "Sb", "r²SCAN": 0.22, "PBEsol": 0.19, "RPBE": 0.11}, {"member": "La", "note": "From both sites the guest relaxed to within 1 Å of one place, so it makes no hop between them."}, {"member": "Hf", "note": "From both sites the guest relaxed to within 1 Å of one place, so it makes no hop between them."}, {"member": "Ta", "note": "From both sites the guest relaxed to within 1 Å of one place, so it makes no hop between them."}, {"member": "W", "r²SCAN": 0.12, "PBEsol": 0.06, "RPBE": 0.1}, {"member": "Re", "r²SCAN": 0.41, "PBEsol": 0.32, "RPBE": 0.29}, {"member": "Ir", "r²SCAN": 0.43, "PBEsol": 0.37, "RPBE": 0.27}, {"member": "Pt", "r²SCAN": 0.29, "PBEsol": 0.25, "RPBE": 0.14}, {"member": "Au", "r²SCAN": 0.13, "PBEsol": 0.11, "RPBE": 0.03}, {"member": "Bi", "r²SCAN": 0.18, "PBEsol": 0.17, "RPBE": 0.06}]}, {"quantity": "the energy of forming the vacancy beside the guest and making the hop, over that for the host's own atom, in eV", "methods_and_checks": ["Plane-wave PAW DFT, on paths that a learned potential proposed, in cells of 100 to 120 atoms that learned potentials quenched. The other methods are single points on them, and PBEsol's and RPBE's are scaled to their own volumes. This missed its check. In 14 cases in glasses of metals alone, changes between guests in the main method's mean activation over the host's own atom were set against those in measured activation energies of diffusion (Hahn et al., 1987; Dörner and Mehrer, 1991; Sharma et al., 1994; Faupel et al., 2003). They were off by a mean of 0.28 eV, or 99% of their measured size, and 3 of the 6 over 0.3 eV had the right sign. No barrier, binding, substitution energy or vacancy's energy was checked by itself. Sites differ, and one guest's barriers in one host scatter by a median 60% of their mean."], "members": [{"member": "Li", "note": "From both sites the guest relaxed to within 1 Å of one place, so it makes no hop between them."}, {"member": "Be", "r²SCAN": -0.04, "PBEsol": -0.03, "RPBE": 0.04}, {"member": "B", "note": "Its record lists a doubt.", "r²SCAN": -0.02, "PBEsol": 0.05, "RPBE": 0.12}, {"member": "Na", "note": "From both sites the guest relaxed to within 1 Å of one place, so it makes no hop between them."}, {"member": "Mg", "note": "From both sites the guest relaxed to within 1 Å of one place, so it makes no hop between them."}, {"member": "Al", "r²SCAN": -0.21, "PBEsol": -0.26, "RPBE": -0.2}, {"member": "Si", "r²SCAN": -0.06, "PBEsol": -0.07, "RPBE": -0.02}, {"member": "P", "r²SCAN": -0.27, "PBEsol": -0.2, "RPBE": -0.15}, {"member": "K", "note": "From both sites the guest relaxed to within 1 Å of one place, so it makes no hop between them."}, {"member": "Ti", "note": "From both sites the guest relaxed to within 1 Å of one place, so it makes no hop between them."}, {"member": "V", "note": "The guest hardly rests at its start, as its path rises by under 0.05 eV, on the band or in the single points."}, {"member": "Cr"}, {"member": "Mn"}, {"member": "Fe"}, {"member": "Co"}, {"member": "Cu", "r²SCAN": -0.17, "PBEsol": -0.17, "RPBE": -0.16}, {"member": "Zn", "r²SCAN": -0.3, "PBEsol": -0.3, "RPBE": -0.28}, {"member": "Ga", "r²SCAN": -0.29, "PBEsol": -0.3, "RPBE": -0.28}, {"member": "Ge", "r²SCAN": -0.23, "PBEsol": -0.25, "RPBE": -0.19}, {"member": "Y", "note": "From both sites the guest relaxed to within 1 Å of one place, so it makes no hop between them."}, {"member": "Zr", "note": "From both sites the guest relaxed to within 1 Å of one place, so it makes no hop between them."}, {"member": "Nb", "note": "From both sites the guest relaxed to within 1 Å of one place, so it makes no hop between them."}, {"member": "Mo", "r²SCAN": -0.09, "PBEsol": -0.11, "RPBE": -0.09}, {"member": "Ru", "r²SCAN": 0.13, "PBEsol": 0.09, "RPBE": 0.04}, {"member": "Rh", "r²SCAN": -0.03, "PBEsol": -0.02, "RPBE": -0.06}, {"member": "Ag", "note": "The guest hardly rests at its start, as its path rises by under 0.05 eV, on the band or in the single points."}, {"member": "In", "r²SCAN": -0.39, "PBEsol": -0.36, "RPBE": -0.38}, {"member": "Sn", "r²SCAN": -0.39, "PBEsol": -0.37, "RPBE": -0.38}, {"member": "Sb", "r²SCAN": -0.46, "PBEsol": -0.44, "RPBE": -0.43}, {"member": "La", "note": "From both sites the guest relaxed to within 1 Å of one place, so it makes no hop between them."}, {"member": "Hf", "note": "From both sites the guest relaxed to within 1 Å of one place, so it makes no hop between them."}, {"member": "Ta", "note": "From both sites the guest relaxed to within 1 Å of one place, so it makes no hop between them."}, {"member": "W", "r²SCAN": -0.01, "PBEsol": -0.03, "RPBE": -0.01}, {"member": "Re", "r²SCAN": 0.15, "PBEsol": 0.08, "RPBE": 0.14}, {"member": "Ir", "r²SCAN": 0.1, "PBEsol": 0.09, "RPBE": 0.05}, {"member": "Pt", "r²SCAN": -0.12, "PBEsol": -0.1, "RPBE": -0.14}, {"member": "Au", "r²SCAN": -0.39, "PBEsol": -0.35, "RPBE": -0.39}, {"member": "Bi", "r²SCAN": -0.61, "PBEsol": -0.58, "RPBE": -0.58}]}]}